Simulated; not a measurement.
{"formula": "NbCoNiPt", "space_group": "Pmmm", "property": "magnetic moments under pressure", "method": {"name": "r²SCAN, from cells of slightly less and more volume with the shape and atoms relaxed, at 0 K", "program": "dft", "known_error": "In our tests of r²SCAN on three strongly magnetic metals, the net moment's fall with pressure was within 12% of the measured one in two of them, but three times too small in YFe₂, and in 29 crystals whose d ln m/d ln V was 1 or more, another meta-GGA found no magnetic order in half, and typically differed by a factor of two in the rest."}, "notes": ["The values leave out spin–orbit coupling.", "The remaining notes are on the crystal's structure and ground state.", "r²SCAN puts the magnetic metals Cr, Fe and Co too low in energy beside many of their compounds, so one that has been made can seem unstable, most of all where that element is among its competing phases.", "r²SCAN can give a metal moments that are too large, or that the real one lacks, and can choose the wrong order."], "structure": {"cell": {"a": 3.639, "b": 3.767, "c": 3.879}, "sites": [["Nb", "1a", 0, 0, 0], ["Co", "1f", 0.5, 0.5, 0], ["Ni", "1d", 0.5, 0, 0.5], ["Pt", "1g", 0, 0.5, 0.5]], "relaxed_in": "r²SCAN", "starting_structure": "a calculated one from the Alexandria database"}, "values": {"log_moment_slope_with_log_volume": 5.73, "hydrostatic_bulk_modulus_GPa": 221}, "ground_state": {"method": "r²SCAN", "program": "dft", "energy_above_hull_meV_per_atom": 82, "magnetic_order": "antiferromagnetic"}, "notes_on_the_results": {"notes": ["With 2% less and more volume (steps of 0.02 in ln V), and the shape and atoms relaxed, in the same magnetic order, the pressure changes by +4.64 and −4.21 GPa, which is a bulk modulus of 221 GPa. Each 1% of volume changes a by 0.39%, b by 0.36% and c by 0.25%.", "The integral of the spin density's size, which is 0.36 μB per atom, changes by −12.12% when squeezed and by +10.81% when stretched, so d ln m/d ln V is 5.73."]}, "run_times": {"this_property": ["r²SCAN relaxation in a fixed cell, 6 runs (8 atoms, 900 k-points, spin-polarised, 1 step): 12 to 25 s each on 16 vCPUs, summing to 1.7 min."]}}